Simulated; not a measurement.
{"formula": "Sr2FeNbO6", "space_group": "I4/m", "property": "band gap", "method": {"name": "HSE06, without phonons or spin–orbit coupling", "program": "dft", "known_error": "In our tests on 44 magnetic insulators of 3d metals, HSE06 missed the measured gap, mostly an edge of absorption, by 0.7 eV on average, and was usually too wide."}, "notes": ["Whether the gap is direct is judged in the zone of the magnetic cell, which is twice as large as the crystal's primitive cell and folds its bands.", "Excitations within a partly filled d shell can absorb light far below this gap.", "The remaining notes are on the crystal's structure and ground state.", "r²SCAN+U can choose the wrong magnetic order, or give one to a crystal that really has none."], "values": {"band_gap_eV": 3.55, "gap_type": "indirect", "least_direct_gap_eV": 3.59, "sizes_of_the_largest_moments_within_atomic_spheres_μB": {"Fe": 4.06}}, "measured": ["Measured on Sr2FeNbO6 (cubic double perovskite, Fm-3m): band gap 2.06 eV."], "structure": {"cell": {"a": 5.592, "c": 8.012}, "sites": [["Sr", "4d", 0, 0.5, 0.25], ["Fe", "2a", 0, 0, 0], ["Nb", "2b", 0, 0, 0.5], ["O", "4e", 0, 0, 0.2523], ["O", "8h", 0.2149, 0.2895, 0]], "relaxed_in": "r²SCAN+U (U = 2.5 eV on Fe)", "starting_structure": "a calculated one from the Open Quantum Materials Database"}, "ground_state": {"method": "r²SCAN+U", "program": "dft", "energy_above_hull_meV_per_atom": 0, "band_gap_eV": 2.62, "magnetic_order": "antiferromagnetic"}, "run_times": {"this_property": ["HSE06 single point with band energies (20 atoms, 32 k-points, bands at 6 k-points, spin-polarised): 2.5 min on 16 vCPUs (Intel Xeon)."]}}